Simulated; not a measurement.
{"material": "β-Al₀.₂₅In₀.₂₅Ga₁.₅O₃/β-Al₁.₂₅In₀.₅Ga₀.₂₅O₃ on β-Ga₂O₃(−201)", "family": "junctions of β-Ga₂O₃'s alloys", "design": {"substrate": "beta-Ga2O3", "face": "-201", "first": "beta-Al0.25In0.25Ga1.5O3", "second": "beta-Al1.25In0.5Ga0.25O3"}, "junction": "β-Al₀.₂₅In₀.₂₅Ga₁.₅O₃/β-Al₁.₂₅In₀.₅Ga₀.₂₅O₃ on β-Ga₂O₃(−201)", "structure": "β-gallia", "substrate": "β-Ga₂O₃", "face": "(−201)", "method": {"program": "dft", "version": "0.2.0 for most permittivities and relaxations of superlattices", "settings": "PAW at 520 eV. Each layer is relaxed in r²SCAN as a strained bulk crystal. Its band edges are those of a dielectric-dependent hybrid, which is PBE0 with its share of exact exchange set once to the inverse of the layer's electronic permittivity in r²SCAN. r²SCAN adds the shifts from a finer k-mesh and from spin–orbit coupling. The potentials at the atoms of an r²SCAN superlattice line up the two layers, whose middles are held while the interfaces relax, and the barriers are the mean of its two interfaces'."}, "check_against_measurements": {"summary": "The barrier for electrons was compared with 10 measured junctions of β-(Al,Ga)₂O₃ on β-Ga₂O₃ (Bhuiyan et al., 2020, 2021 and 2023; Wakabayashi et al., 2018), each a valence offset from photoemission plus measured gaps, with up to 52% Al, which was rounded to eighths. Its mean error was 0.07 eV in a value and 0.12 eV in a change between two junctions, but nine of the ten come from one laboratory and are uncertain by 0.15 to 0.2 eV, and four are on (100), which isn't offered here since its calculated value depends by up to 0.2 eV on where the alloy's cell is cut. The barrier for holes, on which the type of alignment rests, failed its check, and the face's effect, alloys with In or more Al, other substrates and the gaps are unchecked.", "properties": {"barrier for electrons": {"bar": "met", "least_change_taken_as_resolved": "0.2 eV"}}, "failed": {"barrier for holes": "an error in a change of 0.133 eV, against a bar of 0.06 and 0.125 for predicting no change"}}, "warnings": "An alloy is one small ordered cell, the interfaces are undoped, and the atoms don't vibrate. Whether a layer could be grown, or would relax its strain, separate or take another structure, is untested.", "definitions": "The barrier for electrons is the second layer's conduction edge less the first's, and that for holes is the first's valence edge less the second's. Of the four methods, the last is the result, and the only one that the check against measurements speaks of. The substrate only sets the lattice in the plane. Strain is positive under tension, against a lattice that in an alloy is interpolated linearly between calculated ones.", "barriers_from_the_first_layer_into_the_second_eV": {"r²SCAN": {"electrons": 0.498, "holes": -0.224}, "HSE06": {"electrons": 0.423, "holes": -0.198}, "dielectric-dependent hybrid": {"electrons": 0.522, "holes": 0.012}, "that hybrid with spin–orbit coupling": {"electrons": 0.523, "holes": 0.012}}, "calculated_alignment": "between straddling and staggered, as one barrier is under 0.1 eV", "layers": [{"material": "β-Al₀.₂₅In₀.₂₅Ga₁.₅O₃", "is_an_ordered_model_of_an_alloy": true, "strains_along_the_cell_vectors_in_the_plane_percent": [-1.28, -1.01], "principal_strains_in_the_plane_percent": [-1.28, -1.01], "strain_along_the_growth_percent": 1.0, "mean_bonds_A": {"In–O": 2.131, "Al–O": 1.944, "Ga–O": 2.0, "Ga–O in tetrahedra": 1.842}, "electronic_permittivity_r2scan": 3.69, "share_of_exact_exchange": 0.271, "orbitals_of_the_edges_r2scan": {"valence": {"O 2p": 0.982, "Ga 4p": 0.007, "Ga 3d": 0.006}, "conduction": {"O 2s": 0.305, "O 2p": 0.037, "In 5s": 0.121, "Al 3s": 0.037, "Ga 4s": 0.483, "Ga 4p": 0.015}}, "gap_eV": {"r²SCAN": 2.991, "HSE06": 4.112, "dielectric-dependent hybrid": 5.05, "that hybrid with spin–orbit coupling": 5.051}, "structure_before_relaxing_A": {"symbols": ["O", "O", "O", "O", "O", "O", "O", "O", "O", "O", "O", "O", "In", "Al", "Ga", "Ga", "Ga", "Ga", "Ga", "Ga"], "cell": [[14.736743, 0.0, 0.0], [0.0, 3.039, 0.0], [3.472032, 0.0, 4.743483]], "positions": [[3.302887, 0.0, 1.029336], [10.671259, 1.5195, 1.029336], [13.069028, 0.0, 1.043566], [5.700656, 1.5195, 1.043566], [8.229513, 0.0, 1.257023], [15.597885, 1.5195, 1.257023], [9.979262, 0.0, 3.48646], [2.61089, 1.5195, 3.48646], [5.139747, 0.0, 3.699917], [12.508119, 1.5195, 3.699917], [14.905888, 0.0, 3.714148], [7.537516, 1.5195, 3.714148], [5.031325, 0.0, 0.028461], [12.399697, 1.5195, 0.028461], [13.17745, 0.0, 4.715023], [5.809078, 1.5195, 4.715023], [14.747169, 0.0, 1.826241], [7.378797, 1.5195, 1.826241], [3.461606, 0.0, 2.917242], [10.829978, 1.5195, 2.917242]]}, "structure_after_relaxing_A": {"symbols": ["O", "O", "O", "O", "O", "O", "O", "O", "O", "O", "O", "O", "In", "Al", "Ga", "Ga", "Ga", "Ga", "Ga", "Ga"], "cell": [[14.736743, 0.0, 0.0], [0.0, 3.039, 0.0], [3.438951, 0.0, 4.758218]], "positions": [[3.142966, 0.0, 1.082797], [10.761556, 1.5195, 0.967357], [13.022119, 0.0, 0.982938], [5.770887, 1.5195, 1.218774], [8.31709, 0.0, 1.245027], [15.487959, 1.5195, 1.294077], [10.131412, 0.0, 3.400973], [2.50077, 1.5195, 3.550565], [4.975106, 0.0, 3.77176], [12.589579, 1.5195, 3.683745], [14.933724, 0.0, 3.734277], [7.403017, 1.5195, 3.688176], [5.056869, 0.0, 0.00844], [12.40517, 1.5195, -0.012486], [13.216237, 0.0, 4.727963], [5.628501, 1.5195, 4.768727], [14.64054, 0.0, 1.871549], [7.462175, 1.5195, 1.839308], [3.332753, 0.0, 2.942652], [10.978513, 1.5195, 2.815558]]}}, {"material": "β-Al₁.₂₅In₀.₅Ga₀.₂₅O₃", "is_an_ordered_model_of_an_alloy": true, "strains_along_the_cell_vectors_in_the_plane_percent": [-1.17, -0.43], "principal_strains_in_the_plane_percent": [-1.17, -0.43], "strain_along_the_growth_percent": 1.04, "mean_bonds_A": {"In–O": 2.131, "Al–O": 1.967, "Al–O in tetrahedra": 1.781, "Ga–O in tetrahedra": 1.821}, "electronic_permittivity_r2scan": 3.32, "share_of_exact_exchange": 0.301, "orbitals_of_the_edges_r2scan": {"valence": {"O 2p": 0.97, "Al 3p": 0.019}, "conduction": {"O 2s": 0.272, "O 2p": 0.119, "In 5s": 0.265, "In 5p": 0.023, "Al 3s": 0.17, "Al 3p": 0.009, "Ga 4s": 0.141}}, "gap_eV": {"r²SCAN": 3.265, "HSE06": 4.337, "dielectric-dependent hybrid": 5.584, "that hybrid with spin–orbit coupling": 5.586}, "structure_before_relaxing_A": {"symbols": ["O", "O", "O", "O", "O", "O", "O", "O", "O", "O", "O", "O", "In", "Al", "In", "Al", "Al", "Al", "Al", "Ga"], "cell": [[14.736743, 0.0, 0.0], [0.0, 3.039, 0.0], [3.444544, 0.0, 4.696088]], "positions": [[3.296923, 0.0, 1.019051], [10.665294, 1.5195, 1.019051], [13.062981, 0.0, 1.033139], [5.694609, 1.5195, 1.033139], [8.222229, 0.0, 1.244463], [15.590601, 1.5195, 1.244463], [9.959059, 0.0, 3.451625], [2.590687, 1.5195, 3.451625], [5.118307, 0.0, 3.662949], [12.486679, 1.5195, 3.662949], [14.884365, 0.0, 3.677037], [7.515993, 1.5195, 3.677037], [5.03116, 0.0, 0.028177], [12.399532, 1.5195, 0.028177], [13.150128, 0.0, 4.667912], [5.781756, 1.5195, 4.667912], [14.736586, 0.0, 1.807994], [7.368214, 1.5195, 1.807994], [3.444702, 0.0, 2.888094], [10.813073, 1.5195, 2.888094]]}, "structure_after_relaxing_A": {"symbols": ["O", "O", "O", "O", "O", "O", "O", "O", "O", "O", "O", "O", "In", "Al", "In", "Al", "Al", "Al", "Al", "Ga"], "cell": [[14.736743, 0.0, 0.0], [0.0, 3.039, 0.0], [3.430184, 0.0, 4.722011]], "positions": [[3.095505, 0.0, 1.123852], [10.918513, 1.5195, 0.992633], [13.229359, -0.0, 0.895846], [5.720578, 1.5195, 1.208305], [8.084279, 0.0, 1.398273], [15.520589, 1.5195, 1.27329], [10.021663, -0.0, 3.37841], [2.645405, 1.5195, 3.436139], [4.931233, 0.0, 3.813893], [12.537197, 1.5195, 3.503108], [15.072173, -0.0, 3.593595], [7.247699, 1.5195, 3.686165], [4.952433, 0.0, 0.028841], [12.579354, 1.5195, -0.063637], [13.196199, 0.0, 4.73338], [5.581914, 1.5195, 4.759197], [14.77426, -0.0, 1.795963], [7.295147, 1.5195, 1.911477], [3.383187, 0.0, 2.924111], [10.882584, 1.5195, 2.827267]]}}], "superlattice": {"thicknesses_A": {"β-Al₀.₂₅In₀.₂₅Ga₁.₅O₃": 14.3, "β-Al₁.₂₅In₀.₅Ga₀.₂₅O₃": 14.2}, "atoms_held": [1, 4, 7, 10, 13, 16, 19, 22, 25, 28, 31, 34, 37, 40, 43, 46, 49, 52, 55, 58, 61, 64, 67, 70, 73, 76, 79, 82, 85, 88, 91, 94, 97, 100, 103, 106, 109, 112, 115, 118], "structure_before_relaxing_A": {"symbols": ["O", "O", "O", "O", "O", "O", "O", "O", "O", "O", "O", "O", "O", "O", "O", "O", "O", "O", "O", "O", "O", "O", "O", "O", "O", "O", "O", "O", "O", "O", "O", "O", "O", "O", "O", "O", "In", "In", "In", "Al", "Al", "Al", "Ga", "Ga", "Ga", "Ga", "Ga", "Ga", "Ga", "Ga", "Ga", "Ga", "Ga", "Ga", "Ga", "Ga", "Ga", "Ga", "Ga", "Ga", "O", "O", "O", "O", "O", "O", "O", "O", "O", "O", "O", "O", "O", "O", "O", "O", "O", "O", "O", "O", "O", "O", "O", "O", "O", "O", "O", "O", "O", "O", "O", "O", "O", "O", "O", "O", "In", "In", "In", "Al", "Al", "Al", "In", "In", "In", "Al", "Al", "Al", "Al", "Al", "Al", "Al", "Al", "Al", "Al", "Al", "Al", "Ga", "Ga", "Ga"], "cell": [[14.736743, 0.0, 0.0], [0.0, 3.039, 0.0], [5.870662, 0.0, 28.440687]], "positions": [[3.142966, 0.0, 1.082797], [6.581917, 0.0, 5.841015], [10.020868, 0.0, 10.599233], [10.761556, 1.5195, 0.967357], [14.200507, 1.5195, 5.725575], [2.902715, 1.5195, 10.483793], [13.022119, 0.0, 0.982938], [1.724327, 0.0, 5.741156], [5.163278, 0.0, 10.499374], [5.770887, 1.5195, 1.218774], [9.209838, 1.5195, 5.976992], [12.648789, 1.5195, 10.73521], [8.31709, 0.0, 1.245027], [11.756041, 0.0, 6.003245], [15.194992, 0.0, 10.761463], [0.751216, 1.5195, 1.294077], [4.190167, 1.5195, 6.052295], [7.629118, 1.5195, 10.810513], [10.131412, 0.0, 3.400973], [13.570363, 0.0, 8.159191], [17.009314, 0.0, 12.917409], [2.50077, 1.5195, 3.550565], [5.939721, 1.5195, 8.308783], [9.378672, 1.5195, 13.067001], [4.975106, 0.0, 3.77176], [8.414057, 0.0, 8.529978], [11.853008, 0.0, 13.288196], [12.589579, 1.5195, 3.683745], [16.02853, 1.5195, 8.441963], [4.730738, 1.5195, 13.200181], [14.933724, 0.0, 3.734277], [3.635932, 0.0, 8.492495], [7.074883, 0.0, 13.250713], [7.403017, 1.5195, 3.688176], [10.841968, 1.5195, 8.446394], [14.280919, 1.5195, 13.204612], [5.056869, 0.0, 0.00844], [8.49582, 0.0, 4.766658], [11.934771, 0.0, 9.524876], [18.275832, 1.5195, 28.428201], [1.107378, 1.5195, 4.745732], [4.546329, 1.5195, 9.50395], [13.216237, 0.0, 4.727963], [16.655188, 0.0, 9.486181], [5.357396, 0.0, 14.244399], [5.628501, 1.5195, 4.768727], [9.067452, 1.5195, 9.526945], [12.506403, 1.5195, 14.285163], [14.64054, 0.0, 1.871549], [3.342748, 0.0, 6.629767], [6.781699, 0.0, 11.387985], [7.462175, 1.5195, 1.839308], [10.901126, 1.5195, 6.597526], [14.340077, 1.5195, 11.355744], [3.332753, 0.0, 2.942652], [6.771704, 0.0, 7.70087], [10.210655, 0.0, 12.459088], [10.978513, 1.5195, 2.815558], [14.417464, 1.5195, 7.573776], [3.119672, 1.5195, 12.331994], [13.412358, 0.0, 15.398506], [16.842542, 0.0, 20.120517], [5.535983, 0.0, 24.842528], [6.498623, 1.5195, 15.267287], [9.928807, 1.5195, 19.989298], [13.358991, 1.5195, 24.711309], [8.809469, 0.0, 15.1705], [12.239653, 0.0, 19.892511], [15.669837, 0.0, 24.614522], [16.037431, 1.5195, 15.482959], [4.730872, 1.5195, 20.20497], [8.161056, 1.5195, 24.926981], [3.664389, 0.0, 15.672927], [7.094573, 0.0, 20.394938], [10.524757, 0.0, 25.116949], [11.100699, 1.5195, 15.547944], [14.530883, 1.5195, 20.269955], [17.961067, 1.5195, 24.991966], [5.601773, 0.0, 17.653064], [9.031957, 0.0, 22.375075], [12.462141, 0.0, 27.097086], [12.962258, 1.5195, 17.710793], [16.392442, 1.5195, 22.432804], [19.822626, 1.5195, 27.154815], [15.248086, 0.0, 18.088547], [18.67827, 0.0, 22.810558], [7.371711, 0.0, 27.532569], [8.117307, 1.5195, 17.777762], [11.547491, 1.5195, 22.499773], [14.977675, 1.5195, 27.221784], [10.652283, 0.0, 17.868249], [14.082467, 0.0, 22.59026], [17.512651, 0.0, 27.312271], [17.564552, 1.5195, 17.960819], [6.257993, 1.5195, 22.68283], [9.688177, 1.5195, 27.404841], [15.269286, 0.0, 14.303495], [3.962727, 0.0, 19.025506], [7.392911, 0.0, 23.747517], [8.159464, 1.5195, 14.211017], [11.589648, 1.5195, 18.933028], [15.019832, 1.5195, 23.655039], [8.776309, 0.0, 19.008034], [12.206493, 0.0, 23.730045], [9.766015, 0.0, 0.011369], [15.898767, 1.5195, 19.033851], [19.328951, 1.5195, 23.755862], [2.15173, 1.5195, 0.037186], [10.35437, 0.0, 16.070617], [13.784554, 0.0, 20.792628], [17.214738, 0.0, 25.514639], [17.612, 1.5195, 16.186131], [6.305441, 1.5195, 20.908142], [9.735625, 1.5195, 25.630153], [13.70004, 0.0, 17.198765], [17.130224, 0.0, 21.920776], [5.823665, 0.0, 26.642787], [6.462694, 1.5195, 17.101921], [9.892878, 1.5195, 21.823932], [13.323062, 1.5195, 26.545943]]}, "structure_after_relaxing_A": {"symbols": ["O", "O", "O", "O", "O", "O", "O", "O", "O", "O", "O", "O", "O", "O", "O", "O", "O", "O", "O", "O", "O", "O", "O", "O", "O", "O", "O", "O", "O", "O", "O", "O", "O", "O", "O", "O", "In", "In", "In", "Al", "Al", "Al", "Ga", "Ga", "Ga", "Ga", "Ga", "Ga", "Ga", "Ga", "Ga", "Ga", "Ga", "Ga", "Ga", "Ga", "Ga", "Ga", "Ga", "Ga", "O", "O", "O", "O", "O", "O", "O", "O", "O", "O", "O", "O", "O", "O", "O", "O", "O", "O", "O", "O", "O", "O", "O", "O", "O", "O", "O", "O", "O", "O", "O", "O", "O", "O", "O", "O", "In", "In", "In", "Al", "Al", "Al", "In", "In", "In", "Al", "Al", "Al", "Al", "Al", "Al", "Al", "Al", "Al", "Al", "Al", "Al", "Ga", "Ga", "Ga"], "cell": [[14.736743, 0.0, 0.0], [0.0, 3.039, 0.0], [5.870662, 0.0, 28.440687]], "positions": [[3.057775, -0.0, 1.055177], [6.581917, 0.0, 5.841015], [10.027253, 0.0, 10.599428], [10.942785, 1.5195, 1.007369], [14.200507, 1.5195, 5.725575], [2.902626, 1.5195, 10.482217], [13.148083, 0.0, 0.899125], [1.724327, 0.0, 5.741156], [5.167555, 0.0, 10.509482], [5.622405, 1.5195, 1.219055], [9.209838, 1.5195, 5.976992], [12.651435, 1.5195, 10.745268], [8.134596, -0.0, 1.314789], [11.756041, 0.0, 6.003245], [15.187292, -0.0, 10.760472], [0.821464, 1.5195, 1.2785], [4.190167, 1.5195, 6.052295], [7.6245, 1.5195, 10.804341], [10.113473, -0.0, 3.364239], [13.570363, 0.0, 8.159191], [16.98397, -0.0, 12.904579], [2.505507, 1.5195, 3.550997], [5.939721, 1.5195, 8.308783], [9.374664, 1.5195, 13.037281], [4.971354, -0.0, 3.756419], [8.414057, 0.0, 8.529978], [11.863498, 0.0, 13.324958], [12.606425, 1.5195, 3.706606], [16.02853, 1.5195, 8.441963], [4.680327, 1.5195, 13.244705], [14.941435, 0.0, 3.727409], [3.635932, 0.0, 8.492495], [7.056888, -0.0, 13.267691], [7.368674, 1.5195, 3.729824], [10.841968, 1.5195, 8.446394], [14.285561, 1.5195, 13.22868], [4.940189, -0.0, -0.010463], [8.49582, 0.0, 4.766658], [11.93606, 0.0, 9.535311], [18.420308, 1.5195, 28.350241], [1.107378, 1.5195, 4.745732], [4.553158, 1.5195, 9.514854], [13.233858, 0.0, 4.743759], [16.655188, 0.0, 9.486181], [5.323869, -0.0, 14.263018], [5.61545, 1.5195, 4.781414], [9.067452, 1.5195, 9.526945], [12.517242, 1.5195, 14.332958], [14.716618, 0.0, 1.854328], [3.342748, 0.0, 6.629767], [6.792102, 0.0, 11.405296], [7.284797, 1.5195, 1.900807], [10.901126, 1.5195, 6.597526], [14.341436, 1.5195, 11.37866], [3.324881, -0.0, 2.913801], [6.771704, 0.0, 7.70087], [10.228379, 0.0, 12.468327], [11.009844, 1.5195, 2.855664], [14.417464, 1.5195, 7.573776], [3.093275, 1.5195, 12.333127], [13.495132, 0.0, 15.420447], [16.842542, 0.0, 20.120517], [5.528558, -0.0, 24.839413], [6.321474, 1.5195, 15.23513], [9.928807, 1.5195, 19.989298], [13.359055, 1.5195, 24.712266], [8.695315, -0.0, 15.233261], [12.239653, 0.0, 19.892511], [15.664334, -0.0, 24.605452], [16.167012, 1.5195, 15.474055], [4.730872, 1.5195, 20.20497], [8.156028, 1.5195, 24.914328], [3.830481, 0.0, 15.608478], [7.094573, 0.0, 20.394938], [10.526637, 0.0, 25.109529], [11.022939, 1.5195, 15.563026], [14.530883, 1.5195, 20.269955], [17.958716, 1.5195, 24.991052], [5.628594, 0.0, 17.701604], [9.031957, 0.0, 22.375075], [12.482885, 0.0, 27.100934], [12.961622, 1.5195, 17.709321], [16.392442, 1.5195, 22.432804], [19.817518, 1.5195, 27.165859], [15.257939, 0.0, 18.098417], [18.67827, 0.0, 22.810558], [7.358168, -0.0, 27.500389], [8.104498, 1.5195, 17.751621], [11.547491, 1.5195, 22.499773], [15.01933, 1.5195, 27.198462], [10.643194, -0.0, 17.877077], [14.082467, 0.0, 22.59026], [17.522111, 0.0, 27.29685], [17.604609, 1.5195, 17.919878], [6.257993, 1.5195, 22.68283], [9.677568, 1.5195, 27.374936], [15.381073, 0.0, 14.309326], [3.962727, 0.0, 19.025506], [7.390049, -0.0, 23.735817], [8.01916, 1.5195, 14.284901], [11.589648, 1.5195, 18.933028], [15.013651, 1.5195, 23.645172], [8.758202, -0.0, 18.996081], [12.206493, 0.0, 23.730045], [9.797941, 0.0, 0.008483], [15.910647, 1.5195, 19.025385], [19.328951, 1.5195, 23.755862], [2.138539, 1.5195, -0.00461], [10.27604, -0.0, 16.092054], [13.784554, 0.0, 20.792628], [17.204788, -0.0, 25.498648], [17.762632, 1.5195, 16.13107], [6.305441, 1.5195, 20.908142], [9.732643, 1.5195, 25.603548], [13.712993, 0.0, 17.220583], [17.130224, 0.0, 21.920776], [5.807651, -0.0, 26.631076], [6.433041, 1.5195, 17.071455], [9.892878, 1.5195, 21.823932], [13.354045, 1.5195, 26.54765]]}}, "run_times": ["r²SCAN relaxation of a strained layer in the DFT code, 2 runs (20 atoms): 32 to 108 s each on 16 vCPUs (AMD EPYC, Intel Xeon).", "r²SCAN bands and permittivity of a strained layer in the DFT code, 2 runs (20 atoms): 71 to 97 s each on 16 vCPUs (Intel Xeon).", "r²SCAN, HSE06, dielectric-dependent hybrid and spin–orbit levels of a strained layer in the DFT code, 2 runs (20 atoms): 43 to 80 s each on 16 vCPUs (AMD EPYC, Intel Xeon).", "r²SCAN relaxation of the superlattice (120 atoms): 52 s on 16 vCPUs (AMD EPYC)."]}